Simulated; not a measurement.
{"formula": "Ca2FeO3Br", "space_group": "P4/nmm", "property": "relaxed structure and formation energy", "method": {"name": "r²SCAN+U+rVV10 (U = 2.5 eV on Fe)", "program": "dft", "known_error": "On oxides and halides with a U in our tests, it missed measured formation enthalpies by 0.03 eV per atom and volumes by 2% on average. Its competing phases and elements may have used one too. Put on one zero, their energies agreed within 0.13 meV per atom in nine of ten, but about one magnetic run in fifty ended in another state."}, "notes": ["A learned potential took the relaxation's first steps, and DFT finished it. No distortion of lower symmetry was looked for, except any that an order of spins or orbitals brings, so the crystal may be unstable against one.", "The hull is built from a list of measured and predicted phases of these elements, in the same method. Most of those were relaxed by a learned potential and then loosely by DFT, which in a few left the potential's cell as it was.", "The energies of the metals with a U, and of O₂, F₂ and Cl₂, each have a shift that is fitted to measured formation enthalpies.", "A label such as Ca1 counts that element's sites, in the structure's order.", "Our list of phases has no other structure of this formula, so none was compared.", "Its gap is called direct or indirect in the zone of the magnetic cell, which is twice as large as the crystal's primitive cell and folds its bands.", "In our tests on oxides, the gap in r²SCAN with a U missed measured ones by 0.5 eV on average, and was about as often too wide as too narrow.", "r²SCAN+U+rVV10 can choose the wrong magnetic order, or give one to a crystal that really has none."], "structure": {"origin_choice": 2, "cell": {"a": 3.828, "c": 14.702}, "sites": [["Ca", "2c", 0.25, 0.25, 0.0873], ["Ca", "2c", 0.25, 0.25, 0.314], ["Fe", "2c", 0.25, 0.25, 0.8081], ["O", "2c", 0.25, 0.25, 0.9366], ["O", "4f", 0.75, 0.25, 0.2146], ["Br", "2c", 0.25, 0.25, 0.5926]], "relaxed_in": "r²SCAN+U+rVV10 (U = 2.5 eV on Fe)", "before_relaxation": {"source": "a calculated one from the Materials Cloud three-dimensional crystals database, as copied in the data set Massive Atomic Diversity", "space_group": "P4/nmm", "origin_choice": 2, "cell": {"a": 3.772, "c": 14.942}, "sites": [["Ca", "2c", 0.25, 0.25, 0.085], ["Ca", "2c", 0.25, 0.25, 0.3078], ["Fe", "2c", 0.25, 0.25, 0.8087], ["O", "2c", 0.25, 0.25, 0.937], ["O", "4f", 0.75, 0.25, 0.2096], ["Br", "2c", 0.25, 0.25, 0.598]]}}, "values": {"formation_energy_eV_per_atom": -2.552, "energy_above_hull_meV_per_atom": 0, "band_gap_eV": 2.83, "gap_is_direct": false, "least_direct_gap_eV": 2.85, "density_g_per_cm3": 4.07, "volume_Å3_per_atom": 15.39, "magnetic_order": "antiferromagnetic", "kind_of_order_is_decided_in_this_method": true, "net_moment_μB_per_formula_unit": 0.0, "dimensions_of_bonding": 2, "is_polar": false, "nearest_neighbours_Å": {"Fe–O": 1.89, "Ca–O": 2.21, "Ca–Br": 3.04}, "neighbours": {"Ca1": "9 O (1 at 2.21, 4 at 2.68 and 4 at 2.73 Å)", "Ca2": "4 O at 2.41 Å and 4 Br at 3.04 Å [CaO₄Br₄ square antiprism]", "Fe": "5 O (1 at 1.89 and 4 at 1.94 Å), 4 Ca at 3.11 Å and 1 Br at 3.17 Å", "O1": "1 Fe at 1.89 Å and 5 Ca (1 at 2.21 and 4 at 2.73 Å)", "O2": "2 Fe at 1.94 Å (160° apart) and 4 Ca (2 at 2.41 and 2 at 2.68 Å)", "Br": "4 Ca at 3.04 Å and 1 Fe at 3.17 Å"}, "shortest_distances_of_other_pairs_Å": {"Ca–Ca": 3.33, "Fe–Fe": 3.83}, "lowest_mixture_of_other_formulas": [{"formula": "Ca2Fe2O5", "space_group": "Pnma", "share_of_atoms": 0.643, "formation_energy_eV_per_atom": -2.457, "structure_is_from": "the Materials Project"}, {"formula": "Ca4OBr6", "space_group": "P6_3mc", "share_of_atoms": 0.262, "formation_energy_eV_per_atom": -2.496, "structure_is_by_analogy": true}, {"formula": "CaO", "space_group": "Fm-3m", "share_of_atoms": 0.095, "formation_energy_eV_per_atom": -3.307, "structure_is_from": "the Materials Project"}], "energy_above_that_mixture_meV_per_atom": -4}, "notes_on_the_results": {"notes": ["Through its 9 O, Ca1 shares faces with 5 Ca and 4 Fe, edges with 4 Ca, and corners with 8 Ca and 1 Fe. Through its 4 O and 4 Br, Ca2 shares faces with 5 Ca and 4 Fe, and corners with 8 Ca. Through its 5 O and 1 Br, Fe shares faces with 8 Ca, and corners with 1 Ca and 4 Fe (Fe–O–Fe 160°).", "The strongest bonds, judged by their lengths, form layers, and the shortest contact between those is Br–Br at 3.84 Å.", "The formation energy is relative to fcc Ca, Fe's fitted energy, O₂'s fitted energy and solid Br₂.", "Occupations of the d shells' natural orbitals, out of 1 for each spin, with U = 2.5 eV on Fe: Fe, majority 1.00 × 3, 0.99, 0.98 and minority 0.29, 0.24, 0.15 × 2, 0.11."]}, "run_times": {"relaxation_and_ground_state": ["r²SCAN+U+rVV10 single point, 7 runs (14 atoms, spin-polarised): from 13 s (36 k-points) to 20 s (128 k-points, light settings) on 4 vCPUs (AMD EPYC), summing to 1.9 min.", "r²SCAN+U+rVV10 single point, 5 runs (spin-polarised): from 8 s to 18 s (both of those: 28 atoms, 64 k-points, light settings) on 16 vCPUs (AMD EPYC), summing to 61 s.", "r²SCAN+U+rVV10 search for the lowest filling of the orbitals (14 atoms, 16 k-points, spin-polarised, light settings): 23 s on 4 vCPUs (AMD EPYC).", "r²SCAN+U+rVV10 relaxation, 4 runs (spin-polarised): from 11 s (14 atoms, 196 k-points, 2 steps) to 27 s (28 atoms, 32 k-points, 7 steps) on 16 vCPUs (AMD EPYC), summing to 82 s.", "r²SCAN+U+rVV10 single point (14 atoms, 98 k-points, light settings): 18 s on 4 vCPUs (AMD EPYC).", "r²SCAN+U+rVV10 single point with band energies, 2 runs (28 atoms, 100 k-points, spin-polarised): 21 s (bands at 12 k-points) and 37 s (bands at 39 k-points) on 16 vCPUs (AMD EPYC).", "Together these used 64 vCPU-minutes."]}}